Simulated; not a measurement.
{"formula": "Cu4ZrS4", "space_group": "I-42m", "property": "refractive index and optical absorption", "method": {"name": "r²SCAN by independent particles, moved to HSE06's gap, without excitons, local fields, phonons or spin–orbit coupling", "program": "dft", "known_error": "In our tests on 54 crystals with direct gaps over 1.2 eV, it missed the refractive index measured below the gap by 3% on average, while Abbe numbers were about a quarter too high, and absorption near the edge was often only half the measured."}, "notes": ["The onsets share the error of HSE06's gap. In our tests on nine compounds of Cu with an early transition metal, HSE06 was usually too wide, by 0.3 eV on average, and in two such oxides of Ag it was within 0.25.", "Coordinates of k are in the reciprocal axes of the conventional cell.", "The remaining notes are on the crystal's structure and ground state.", "r²SCAN puts Cu's and Ag's filled d levels too high, so such a compound's gap is typically 0.6 to 1.1 eV too narrow, and can close."], "caution": "Some of these results are doubtful; see the notes after them.", "structure": {"cell": {"a": 5.545, "c": 10.742}, "sites": [["Cu", "4c", 0, 0.5, 0], ["Cu", "4e", 0, 0, 0.2608], ["Zr", "2a", 0, 0, 0], ["S", "8i", 0.2486, 0.2486, 0.3719]], "relaxed_in": "r²SCAN", "starting_structure": "a calculated one, made by putting other elements into a structure from the Materials Project or the Crystallography Open Database and relaxing it with the learned potential PET-OMat"}, "values": {"refractive_index_at_long_wavelengths": 2.73, "electronic_permittivity": 7.43, "refractive_index_at_589_nm": 2.97, "refractive_index_at_589_nm_by_polarisation": {"across c": 2.99, "along c": 2.95}, "birefringence_at_long_wavelengths": 0.037, "birefringence_at_589_nm": 0.042, "abbe_number": 8.1, "onset_of_direct_absorption_at_1_per_μm_eV": 2.93, "onset_above_band_gap_eV": 0.11, "onset_of_direct_absorption_at_10_per_μm_eV": 3.27, "direct_absorption_at_589_nm_per_μm": 0, "efficiency_of_an_ideal_solar_cell_0.5_μm_thick_by_direct_absorption_percent": 5.1}, "ground_state": {"method": "r²SCAN", "program": "dft", "energy_above_hull_meV_per_atom": 59, "magnetic_order": "none"}, "notes_on_the_results": {"notes": ["Every transition is moved up by 0.92 eV, which makes the least direct gap 2.93 eV, as in HSE06. The band gap in HSE06 is 2.81 eV, and without phonons nothing is absorbed between the two.", "The transition across r²SCAN's least direct gap, at a point near k = (0, 0, 0.26), is allowed: its Kane energy 2|p|²/m is 1.06 eV, as a mean over polarisations (1.6 across c and 0.00 along c). That is summed over the 2 transitions within about 0.03 eV of the lowest.", "The polarisations' onsets lie close together: their spread, from where one reaches 1 per μm to where all do, is 0.02 eV.", "Up to 10 eV, the mean ε₂, smoothed by 0.1 eV, has peaks of 14 at 4.2 eV and 8.1 at 7.8 eV.", "Sunlight (AM1.5G) offers 3.0 mA/cm² above the band gap of 2.81 eV, of which a film 500 nm thick on a mirror, with no reflection at its front, absorbs 2.2 by direct transitions. With only the radiative loss of a perfect absorber with that gap, a film's efficiency would be 5.1%.", "Spin–orbit coupling, which is left out, narrows the band gap by 0.06 eV, and may move the onsets by as much."]}, "run_times": {"this_property": ["HSE06 single point with band energies (9 atoms, 75 k-points, bands at 9 k-points): 38 s on 16 vCPUs (AMD EPYC).", "r²SCAN single point with independent-particle optics (9 atoms, 5×5×5 k-mesh, 95 bands, k·p interpolation between the k-points): 43 s on 4 vCPUs (AMD EPYC).", "r²SCAN single point with independent-particle optics (9 atoms, 5×5×5 k-mesh, 1 k-point for the optics, 20 empty bands): 14 s on 4 vCPUs (AMD EPYC).", "Together these used 14 vCPU-minutes."]}}